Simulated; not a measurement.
{"formula": "C6H12N2O6P2Zn2", "space_group": "P2_1/c", "property": "spin–orbit splittings at the band edges", "method": {"name": "r²SCAN with spin–orbit coupling", "program": "dft", "known_error": "In our tests on 11 semiconductors with no atom heavier than tellurium, r²SCAN's split-off energies were typically 5% under the measured ones (in Carrier and Wei, arXiv:cond-mat/0403409), while its gaps are usually too narrow, and its spin splittings have had only one test against measurement (Sakano et al., arXiv:1205.3005)."}, "notes": ["The bands, and so the gap, were made self-consistent with spin–orbit coupling, with no atom moved.", "The crystal has an inversion, which with time reversal keeps every level twofold, so no band's spins are split.", "Coordinates of k are in the reciprocal axes of the conventional cell.", "The remaining notes are on the crystal's structure and ground state.", "The gap in r²SCAN+rVV10 is typically 20 to 30% too narrow, by our tests."], "structure": {"cell": {"a": 6.105, "b": 10.588, "c": 9.44, "beta": 118.27}, "sites": [["N", "4e", 0.0878, 0.1246, 0.0669], ["H", "4e", 0.0075, 0.2098, 0.6536], ["H", "4e", 0.0737, 0.6079, 0.6847], ["H", "4e", 0.099, 0.7082, 0.0567], ["H", "4e", 0.1254, 0.5946, 0.3152], ["H", "4e", 0.2552, 0.1217, 0.9162], ["H", "4e", 0.298, 0.5942, 0.5286], ["Zn", "4e", 0.4321, 0.1055, 0.2741], ["C", "4e", 0.0544, 0.2361, 0.5595], ["C", "4e", 0.0975, 0.0782, 0.9218], ["C", "4e", 0.1239, 0.5636, 0.4248], ["P", "4e", 0.3407, 0.1556, 0.5955], ["O", "4e", 0.3328, 0.1387, 0.4339], ["O", "4e", 0.3415, 0.0304, 0.6771], ["O", "4e", 0.4499, 0.7443, 0.792]], "relaxed_in": "r²SCAN+rVV10", "starting_structure": "a measured one from the Crystallography Open Database"}, "values": {"r²SCAN_gap_without_the_coupling_eV": 5.84, "r²SCAN_gap_with_the_coupling_eV": 5.84, "valence_top_at": "near k = (0.33, 0.33, −0.08)", "conduction_bottom_at": "near k = (0.12, 0, 0.12)", "valence_spin_splitting_meV": 0, "valence_spin_splitting_coefficient_α_eV_Å": 0, "conduction_spin_splitting_meV": 0, "conduction_spin_splitting_coefficient_α_eV_Å": 0}, "ground_state": {"method": "r²SCAN+rVV10", "program": "dft", "energy_above_hull_meV_per_atom": 124, "magnetic_order": "none"}, "notes_on_the_results": {"notes": ["Without the coupling, neither edge is a threefold level that lies clear of the other bands, so no split-off energy is given."]}, "run_times": {"this_property": ["r²SCAN single point, 2 runs (60 atoms): 8 s (20 k-points) and 17 s (72 k-points) on 16 vCPUs (AMD EPYC).", "r²SCAN single point with band energies, 3 runs (60 atoms, 20 k-points): from 12 s (bands at 10 k-points) to 25 s (bands at 75 k-points) on 16 vCPUs (AMD EPYC), summing to 57 s.", "r²SCAN+SOC single point with band energies (60 atoms, 20 k-points, with a search for the band edges over many further k-points): 53 s on 16 vCPUs (AMD EPYC).", "Together these used 36 vCPU-minutes."]}}